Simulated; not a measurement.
{"formula": "AgInGeTe4", "space_group": "I-4", "property": "point defect", "of": {"defect": "Sn on In's site"}, "method": {"name": "r²SCAN+rVV10 supercell at one k-point, searched from several starting structures in PBEsol, corrected for its size, and set against HSE06's band edges", "program": "VASP 6.6.1, with our DFT code for the band edges and the permittivity, and pydefect 0.10.1 for the correction"}, "notes": ["Charges from +1 to −1 were calculated, in a supercell of 56 atoms whose images lie 12.3 Å apart. There, at one mean-value k-point, away from Γ, VASP relaxed eleven defect structures with PBEsol, and then, with r²SCAN+rVV10, the best at each charge that the defect held. A relaxation stops, often at its first step in the second functional, once it is predicted to gain under 4 meV more in the first or 8 meV in the second, and that gain is counted. One that runs out of steps may have up to 50 meV left. The size correction (after Kumagai and Oba) uses a static permittivity of 13.3 to 14.3 by axis.", "The remaining notes are on the crystal's structure and ground state.", "r²SCAN+rVV10 puts Cu's and Ag's filled d levels too high, so such a compound's gap is typically 0.6 to 1.1 eV too narrow, and can close.", "With spin–orbit coupling a gap in r²SCAN+rVV10 is usually too narrow, so it needn't be nearer the real one than the gap without."], "caution": "Some of these results are doubtful; see the notes after them.", "values": {"host_band_gap_eV": 1.35, "stable_charges": [1, 0, -1], "transition_levels": [{"charges": "+1/0", "above_valence_band_eV": 0.84, "below_conduction_band_eV": 0.51}, {"charges": "0/-1", "above_valence_band_eV": 0.91, "below_conduction_band_eV": 0.44}], "formation_energy_with_fermi_level_at_valence_band_top_eV": {"+1": -0.24, "0": 0.6, "-1": 1.5}, "formation_energy_with_fermi_level_in_mid_gap_eV": 0.43, "growth_for_these_energies": {"favours_the_defect": "most", "chemical_potentials_from_elements_at_0_K_eV": {"Sn": -0.67, "In": -1.23}, "in_equilibrium_with": ["elemental Te", "solid GeTe from Alexandria", "solid AgSnTe₂ (structure by analogy)"]}, "unpaired_electrons": {"+1": 0, "0": 1, "-1": 0}, "capture_of_a_carrier": {"charge_before": 0, "captures": "hole", "zero_phonon_line_eV": 0.84, "relaxation_energy_eV": 0.3, "mean_phonon_energy_meV": 12, "huang_rhys_factor": 25.3, "classical_barrier_to_nonradiative_capture_eV": 0.24, "emission_peak_if_radiative_eV": 0.54, "emission_width_at_300_K_eV": 0.3}}, "structure": {"cell": {"a": 6.145, "c": 11.901}, "sites": [["Ag", "2a", 0, 0, 0], ["In", "2c", 0, 0.5, 0.25], ["Ge", "2b", 0, 0, 0.5], ["Te", "8g", 0.2054, 0.2677, 0.6329]], "relaxed_in": "r²SCAN+rVV10", "starting_structure": "a guess, made by putting other elements into another crystal's structure, and relaxing or resizing it with learned potentials"}, "ground_state": {"method": "r²SCAN+rVV10", "program": "our DFT code", "energy_above_hull_meV_per_atom": 0, "magnetic_order": "none"}, "notes_on_the_results": {"notes": ["Aligned by the mean electrostatic potential, HSE06's valence-band top lies 0.22 eV below r²SCAN+rVV10's, and its conduction-band bottom 0.20 eV above r²SCAN+rVV10's, whose gap is 0.93 eV with the supercell's settings. These values leave out spin–orbit coupling, which narrows the ground state's gap by 0.24 eV. Unless it is said below, a deep level stays put while those edges move, so its depth changes by that edge's shift.", "At a charge of +1, it has 4 Te at 2.81 Å, where In had 4 Te at 2.82 Å. At a charge of 0, with one unpaired electron and 69% of the atoms' spin on three Te and one Sn, it has 4 Te at 2.89 to 2.94 Å, where In had 4 Te at 2.82 Å. At a charge of −1, it has 4 Te at 2.95 to 3.03 Å, where In had 4 Te at 2.82 Å, and lies 0.5 Å off the site.", "At a charge of 0 the defect can capture a hole from the valence-band top, which frees 0.84 eV. The atoms then move, by 5.7 amu^½ Å in mass-weighted distance, and give 0.30 eV to phonons, so the emission peaks at 0.54 eV. By the forces that set off that motion, the phonons' mean energy is 12 meV, and so the Huang–Rhys factor is 25. That makes the band 0.14 eV wide at half its height in the cold, and 0.30 eV at 300 K. The two states' parabolas cross 0.24 eV up, which is the classical barrier to capture without light. Any error in HSE06's gap passes into these energies. Stiff modes rule the phonons' mean energy, so the Huang–Rhys factor is a lower bound. In our tests in GaN, this method's emission peaks were 0.15 to 0.9 eV too low.", "These further numbers aren't settled. At a charge of 0 the search for a trapped electron found one that is bound by 0.38 eV, but only 22% of it lies on its leading atom. The distortion that traps the electron costs 0.22 eV, so that its light would peak at 0.75 eV.", "With the Fermi level less than 0.24 eV above the valence-band top its energy is below zero, so it would form until it had pushed the Fermi level back.", "The charge 0 is stable by only 0.03 eV, which is within this method's error, so it may not be stable at all. Only the nearest neighbours are listed, so longer bonds may be left out."], "on_the_method": {"known_error": "Twenty donors' levels were 0.15 eV from measured ones on average, but the seven deeper than 0.1 eV were 0.4 off and the worst 1.4; formation energies were 0.5 eV off for Schottky and Frenkel pairs, nearly all in halides, and a like calculation of neutral oxygen vacancies was 0.8 eV off."}}, "run_times": {"this_property": ["Our DFT code, r²SCAN single point, 2 runs (7 atoms): 10 s (4×4×4 k-mesh) and 28 s (200 k-points) on 4 vCPUs (AMD EPYC).", "Our DFT code, r²SCAN single point with band energies, 2 runs (7 atoms, 5×5×5 k-mesh): 14 s (bands at 6 k-points) and 27 s (bands at 87 k-points) on 4 vCPUs (AMD EPYC).", "Our DFT code, HSE06 single point with band energies (7 atoms, 75 k-points, bands at 2 k-points): 72 s on 16 vCPUs (AMD EPYC).", "Our DFT code, HSE06 single point (7 atoms, 75 k-points): 80 s on 16 vCPUs (AMD EPYC).", "Our DFT code, r²SCAN single point with band energies (7 atoms, 75 k-points, bands at 4 k-points): 8 s on 4 vCPUs (AMD EPYC).", "Our DFT code, r²SCAN DFPT Γ-point phonons, permittivity and Born charges with their ground state (7 atoms, 5×5×5 k-mesh, 7×7×7 k-mesh for the density and further k-points of its own for the field's response): 2.8 min on 16 vCPUs (AMD EPYC).", "pydefect, finite-size charge corrections, 15 runs: 2 to 3 s each on 4 vCPUs (Intel Xeon), summing to 31 s.", "Its runs, timed or not, include those on the perfect crystal, and any on an element, but not those behind its hull of competing phases."]}}